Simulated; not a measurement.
{"formula": "Mg16ZnAl12", "space_group": "I-43m", "property": "electric field gradients and quadrupole couplings", "method": {"name": "r²SCAN", "program": "dft", "known_error": "In our tests on 74 crystals, 83 quadrupole couplings of various elements lay typically 10% from the measured ones, and within 25% four times in five, though small ones can be far off."}, "notes": ["The gradients are for atoms at rest. Vzz is the tensor's principal value of largest size. A coupling is the size of eQVzz/h, for the isotope's tabulated quadrupole moment Q (Stone, IAEA, INDC(NDS)-0833, 2021). A site's number counts its element's sites in the structure's order."], "caution": "Some of these results are doubtful; see the notes after them.", "structure": {"cell": {"a": 10.442}, "sites": [["Mg", "8c", 0.1658, 0.1658, 0.1658], ["Mg", "24g", 0.1431, 0.1431, 0.4566], ["Zn", "2a", 0, 0, 0], ["Al", "24g", 0.0913, 0.0913, 0.723]], "relaxed_in": "r²SCAN", "starting_structure": "a calculated one from the Materials Project"}, "values": {"sites": {"Mg1": {"Vzz_1e21_V_per_m2": 0.38, "asymmetry": 0.0, "isotope": "25Mg", "quadrupole_coupling_size_MHz": 1.85, "highest_NQR_line_MHz": 0.554}, "Mg2": {"Vzz_1e21_V_per_m2": 0.47, "asymmetry": 0.8, "isotope": "25Mg", "quadrupole_coupling_size_MHz": 2.25, "highest_NQR_line_MHz": 0.615}, "Zn": {"Vzz_1e21_V_per_m2": 0.0}, "Al": {"Vzz_1e21_V_per_m2": 0.15, "asymmetry": 0.74, "Vzz_axis": "at 53° to its shortest bond (to Al)", "isotope": "27Al", "quadrupole_coupling_size_MHz": 0.541, "highest_NQR_line_MHz": 0.149}}}, "ground_state": {"method": "r²SCAN", "program": "dft", "energy_above_hull_meV_per_atom": 31, "magnetic_order": "none"}, "notes_on_the_results": {"notes": ["At Al, a coarser mesh of k-points changes the gradient by 25%.", "By Löwdin's projections, Al's p orbital along the axis of Vzz holds 1.10 electrons, and the two across it 0.98 each on average. These counts move charge from anions to cations, so they compare only between sites with like neighbours, and to about 0.03 electron. In our tests an imbalance of under 0.2 electron followed the gradient poorly.", "At Mg1 and Mg2, a coarser mesh of k-points may change the gradient by up to a quarter, or by 0.04 × 10²¹ V/m² where it is small.", "The remaining notes are on the crystal's structure and ground state.", "Another structure of this formula, one from the Materials Project in space group Cm, lies 23 meV per atom below the crystal."]}, "run_times": {"this_property": ["r²SCAN single point with electric field gradients (29 atoms, 6×6×6 k-mesh): 16 s on 16 vCPUs (Intel Xeon).", "r²SCAN single point with electric field gradients (29 atoms, 5×5×5 k-mesh): 40 s on 4 vCPUs (Intel Xeon).", "r²SCAN single point (29 atoms, 6×6×6 k-mesh): 25 s on 16 vCPUs (Intel Xeon).", "Together these used 14 vCPU-minutes."]}}